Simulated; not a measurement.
{"film": "amorphous Ga₂O₃", "defect": "an oxygen vacancy", "method": "Plane-wave PAW DFT in VASP 6.6.1, with the potentials In_d, Ga_d_GW, Zn, O and H, at 450 eV, in a periodic amorphous cell of about 72 metal atoms, made self-consistent at the one k-point (¼, ¼, ¼). Each run begins with a rough one in PBEsol, which in a charged cell gives a BRMIX warning, as it starts from neutral atoms. Every run is a single point at a structure that r²SCAN relaxed in our DFT code, in a cell that a learned potential had quenched. A defect's structure is a minimum from a search about one site. It needn't be the lowest there, nor its charge the stable one. The cell has one defect for about 100 O, and a uniform background cancels any charge. Its O are matched to the perfect film's by the least movement, which also names any vacant site, and a distance from the defect is from the nearest of that site and its H. The O K edge is the absorption of X-rays by one O's 1s electron, in the dipole approximation, as the mean of three polarisations. The cell is made self-consistent, without spin, with a whole 1s electron or half of one taken from that O and from the cell, in the meta-GGA r²SCAN or LAK. With that density held, the empty levels are found at four special k-points. A line's energy is its level, plus the cost in total energy of the whole hole in the same functional, plus one constant for each method, which puts crystalline ZnO's highest peak at 537.6 eV, the median of seven published spectra, which span 1.1 eV. Lines are Gaussians, 1 eV wide at half height, and there are no vibrations or excitations of a second electron. Everything is for 528 to 548 eV. The edge is where the cross-section first reaches 0.25 Mb, the mean energy is weighted by it, and a peak is a maximum that stands out by 3% of the highest. An initial-state shift is the depth of r²SCAN's 1s level with no hole, less the mean in the perfect cell. For that, the levels of the half of the atoms that lie furthest from the defect are aligned with the perfect cell's. The O is the hydroxyl's, or at a vacancy the one within 4 Å whose level the vacancy changes most, up or down. It's compared with the O at the same site of the perfect film. A film's spectrum would be the mean over all its O. In, Ga and Zn count as bonded to O within 2.65, 2.35 and 2.5 Å, and to H within 2.45, 2.2 and 2.25, and H to O within 1.3.", "film's_making": "The film is modelled by 8 cubic, periodic and stoichiometric cells of 180 atoms, with no surface and no hydrogen of their own. A learned potential cooled each from a melt, at 10 K/ps from 1,900 to 700 K, at no pressure. r²SCAN relaxed the cells to zero pressure, though a cube keeps a shear stress of about 1 GPa, and aged them: it put a vacancy (neutral, and +2) or a proton at each O, or a hydride beside each metal atom, relaxed, undid that and relaxed again, and kept any form that was over 0.04 eV lower with no O–O or metal–metal bond. A wider search can still find lower ones. A sputtered or ALD film isn't made so, and its structure may differ.", "known_errors": "At three sites in r²SCAN with a whole hole, a 3×3×3 mesh in place of the four k-points changed the cross-section by 1% on average, and moved the edge and peaks by at most 0.1 eV, though a faint peak can come or go. No larger cell was tried, and no second code has repeated a spectrum.", "lab_check": "Six measured peaks of crystalline β-Ga₂O₃, In₂O₃ and Mg(OH)₂ were compared with our nearest ones. On the scale that we had fixed beforehand, from the highest peaks of ZnO and MgO, r²SCAN's with a whole hole were 1.0 eV off on average, or 30% of the peaks' spacing, which misses our bar of 15%. That matched different peaks of MgO, so after seeing the spectra we set the scale here on ZnO alone. On it the miss is 0.5 eV (15%) with a whole hole in either functional, which is no fresh test. Half a hole does as well on the oxides, but gives no separate first peak in the hydroxide. The heights weren't checked, and we found no measured spectrum of a film like these or of a defect.", "series": "O K edges: oxygen vacancies in amorphous Ga₂O₃", "cell": {"name": "cell 7, site 75", "atoms_with_no_defect": "Ga72 O108", "side_Å": 12.8, "film's_density_g/cm³": 5.26}, "charge": "0", "metals_about_the_vacant_site_in_the_perfect_film": "Ga2", "atoms_within_4_Å_of_the_defect_or_described_below,_by_their_numbers_in_this_cell,_xyz_in_Å": "the vacant site: 0.00 0.00 0.00; Ga 26: 1.35 -0.40 0.06; Ga 33: -0.40 0.81 1.36; O 155: 1.49 -0.76 -1.85; Ga 36: -0.18 -1.20 -2.38; O 148: 1.51 -2.26 0.19; O 156: -0.96 -2.38 -1.07; O 95: -0.94 0.46 -2.66; O 78: 2.96 0.56 0.35; O 119: -1.77 -0.06 2.48; O 160: 0.79 1.29 2.72; O 128: -1.66 2.22 1.55; O 83: 2.14 -1.07 2.40; O 140: -3.25 -0.70 -0.73; Ga 15: 1.29 -2.71 1.96; Ga 68: -2.68 -2.42 -0.40; Ga 55: 0.45 -3.56 -0.59; Ga 52: -2.80 0.27 -2.36; O 103: 1.86 3.12 0.71; O 77: -3.00 1.86 -1.27; Ga 67: 3.04 2.23 -0.47; O 72: -0.40 -2.78 2.74; Ga 29: -3.11 2.40 0.45", "O": "atom 155", "is": "the most changed O within 4 Å", "neighbours_(and_how_many_O_each_metal_has)": "Ga at 1.81 Å (4 O), Ga at 1.85 Å (5 O), Ga at 1.96 Å (3 O)", "from_the_defect_Å": 2.5, "in_the_perfect_film": "Ga at 1.82 Å (5 O), Ga at 1.82 Å (4 O), Ga at 1.93 Å (5 O)", "moved_from_there_Å": 0.21, "initial-state_shift_in_r²SCAN_eV": 0.37, "of_which_the_change_from_the_perfect_film_eV": 0.33, "absorption_in_the_perfect_film": {"cross-section_in_Mb_at_every_0.5_eV_from_528_eV": {"r²SCAN, whole hole": "0.00 0.00 0.00 0.00 0.00 0.00 0.00 0.00 0.02 0.08 0.18 0.41 0.77 1.03 1.01 0.97 0.91 0.88 0.82 0.80 0.87 0.87 0.78 0.75 0.76 0.74 0.71 0.63 0.51 0.42 0.40 0.43 0.44 0.40 0.36 0.32 0.31 0.33 0.36 0.37 0.38", "r²SCAN, half a hole": "0.00 0.00 0.00 0.00 0.00 0.00 0.00 0.01 0.04 0.09 0.16 0.29 0.51 0.76 0.90 0.94 0.93 0.93 0.84 0.86 0.98 1.05 0.97 0.91 0.91 0.93 0.94 0.86 0.71 0.63 0.62 0.61 0.56 0.50 0.41 0.37 0.38 0.41 0.42 0.43 0.44", "LAK, whole hole": "0.00 0.00 0.00 0.00 0.00 0.00 0.00 0.01 0.03 0.08 0.20 0.45 0.82 1.00 0.93 0.93 0.90 0.86 0.80 0.78 0.82 0.80 0.75 0.73 0.74 0.72 0.69 0.61 0.49 0.41 0.40 0.43 0.43 0.39 0.36 0.33 0.31 0.32 0.35 0.36 0.38"}, "peaks_in_eV_(and_Mb)": {"r²SCAN, whole hole": "534.6 (1.04), 538.2 (0.88), 543.8 (0.45)", "r²SCAN, half a hole": "535.4 (0.94), 538.4 (1.05), 540.8 (0.94)", "LAK, whole hole": "534.5 (1.00), 538.1 (0.82), 543.7 (0.44)"}, "edge_eV": {"r²SCAN, whole hole": 533.19, "r²SCAN, half a hole": 533.36, "LAK, whole hole": 533.12}, "mean_energy_eV": {"r²SCAN, whole hole": 539.21, "r²SCAN, half a hole": 539.74, "LAK, whole hole": 539.19}}, "absorption_with_the_defect": {"cross-section_in_Mb_at_every_0.5_eV_from_528_eV": {"r²SCAN, whole hole": "0.00 0.00 0.00 0.00 0.00 0.00 0.00 0.01 0.04 0.12 0.22 0.53 1.14 1.36 0.97 0.84 0.96 0.97 0.79 0.66 0.63 0.62 0.63 0.62 0.63 0.61 0.57 0.52 0.47 0.45 0.43 0.46 0.55 0.57 0.51 0.44 0.38 0.38 0.39 0.36 0.34", "r²SCAN, half a hole": "0.00 0.00 0.00 0.00 0.00 0.00 0.00 0.02 0.05 0.12 0.22 0.40 0.73 1.01 1.07 1.04 1.08 1.12 0.93 0.79 0.78 0.82 0.81 0.79 0.78 0.73 0.66 0.61 0.60 0.58 0.58 0.64 0.70 0.67 0.58 0.50 0.47 0.49 0.46 0.42 0.40", "LAK, whole hole": "0.00 0.00 0.00 0.00 0.00 0.00 0.00 0.01 0.06 0.13 0.23 0.61 1.22 1.26 0.85 0.80 0.95 0.94 0.76 0.64 0.59 0.58 0.60 0.60 0.61 0.59 0.56 0.50 0.46 0.44 0.42 0.46 0.55 0.55 0.49 0.43 0.38 0.37 0.37 0.34 0.33"}, "peaks_in_eV_(and_Mb)": {"r²SCAN, whole hole": "534.4 (1.39), 536.3 (0.99), 544.3 (0.58)", "r²SCAN, half a hole": "536.3 (1.13), 538.6 (0.83), 544.1 (0.70)", "LAK, whole hole": "534.2 (1.35), 536.2 (0.98), 544.2 (0.57)"}, "edge_eV": {"r²SCAN, whole hole": 533.08, "r²SCAN, half a hole": 533.12, "LAK, whole hole": 533.04}, "mean_energy_eV": {"r²SCAN, whole hole": 539.18, "r²SCAN, half a hole": 539.6, "LAK, whole hole": 539.14}}, "change_from_the_perfect_film_eV": {"edge": {"r²SCAN, whole hole": -0.11, "r²SCAN, half a hole": -0.24, "LAK, whole hole": -0.08}, "mean energy": {"r²SCAN, whole hole": -0.04, "r²SCAN, half a hole": -0.14, "LAK, whole hole": -0.04}}, "run_times": ["r²SCAN ground state, with core levels and field gradients, in VASP, 2 runs (179 to 180 atoms): 590 to 1,113 s each on 16 vCPUs (AMD EPYC, Intel Xeon).", "r²SCAN single point with a core hole, and its absorption at that density, in VASP, 2 runs (179 to 180 atoms): 2,057 to 2,094 s each on 16 vCPUs (Intel Xeon).", "r²SCAN single point with half a core hole, and its absorption at that density, in VASP, 2 runs (179 to 180 atoms): 1,488 to 3,031 s each on 16 vCPUs (AMD EPYC, Intel Xeon).", "LAK single point with a core hole, and its absorption at that density, in VASP, 2 runs (179 to 180 atoms): 2,402 to 2,792 s each on 16 vCPUs (Intel Xeon).", "LAK ground state, with core levels and field gradients, in VASP, 2 runs (179 to 180 atoms): 530 to 700 s each on 16 vCPUs (AMD EPYC, Intel Xeon)."]}